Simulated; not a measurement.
{"formula": "InGa3Sn2", "space_group": "Cmmm", "property": "plasma frequency and Fermi velocity", "method": {"name": "r²SCAN", "program": "The DFT code and BoltzTraP2 26.3.1", "known_error": "In our tests on 28 metals, its plasma frequencies missed the measured ones by 13% in the median and were mostly too high, most of all in the magnets Fe and FeSn, at 1.7 and 2.6 times the measured."}, "notes": ["BoltzTraP2 interpolated the bands from 4332 irreducible k-points. The sums over the Fermi surface are at 300 K, without spin–orbit coupling. The plasma frequency is Drude's, unscreened. All electrons are taken to have one mean free path λ, which isn't calculated. Correlations that make electrons heavier are left out.", "The remaining notes are on the crystal's structure and ground state.", "r²SCAN puts grey tin, the reference for Sn, about 0.1 eV per atom too far below white tin, the metal (against the real difference in Mehl et al., arXiv:2010.07168). So a metal's formation energy can be about 0.1 eV too high for each Sn atom, as our fit to measured intermetallics also finds, with a wide scatter. That changes its energy above the hull only where elemental Sn is a competing phase."], "caution": "The crystal's structure or ground state is in some doubt; see the notes after the results.", "values": {"plasma_frequency_eV": 9.88, "rms_fermi_velocity_1e5_m_per_s": 14.0, "resistivity_times_mean_free_path_1e-16_ohm_m2": 7.38, "lowest_plasma_frequency_eV": 9.79, "highest_plasma_frequency_eV": 9.93, "resistivity_times_mean_free_path_along_best_axis_1e-16_ohm_m2": 7.25, "resistivity_times_mean_free_path_along_worst_axis_1e-16_ohm_m2": 7.46}, "structure": {"cell": {"a": 4.762, "b": 14.248, "c": 3.994}, "sites": [["In", "2a", 0, 0, 0], ["Ga", "2c", 0.5, 0, 0.5], ["Ga", "4j", 0, 0.1664, 0.5], ["Sn", "4i", 0, 0.333, 0]], "relaxed_in": "r²SCAN", "starting_structure": "a calculated one from the Alexandria database"}, "ground_state": {"method": "r²SCAN", "program": "dft", "energy_above_hull_meV_per_atom": 178, "magnetic_order": "none"}, "notes_on_the_results": {"notes": ["The plasma frequency is 9.93 eV along a, 9.91 along b and 9.79 along c, with a root mean square of 9.88. On their own k-mesh, these sums have 0.43 states per eV and atom at the Fermi level.", "The resistivity times λ is 7.25 × 10⁻¹⁶ Ω m² along a, 7.44 along c and 7.46 along b, with a harmonic mean of 7.38.", "The remaining notes are on the crystal's structure and ground state.", "Started from a learned potential's guess instead, DFT relaxes the crystal into another form, with space group Cmmm and 22.99 Å³ per atom, which is 14 meV per atom lower, and which the energy above the hull doesn't count."]}, "run_times": {"this_property": ["r²SCAN single point with band energies (6 atoms, 336 k-points, bands at 110 k-points): 14 s on 4 vCPUs (AMD EPYC).", "r²SCAN single point with band energies, 9 runs (6 atoms, 336 k-points): from 6 s (bands at 264 k-points) to 24 s (bands at 2,166 k-points) on 16 vCPUs (AMD EPYC), summing to 2.0 min.", "BoltzTraP2, band interpolation and Boltzmann transport, 4 runs (6 atoms, 8 bands): from 12 s (110 irreducible k-points) to 25 s (1,680 irreducible k-points) on 4 vCPUs (AMD EPYC), summing to 64 s.", "BoltzTraP2, band interpolation and Boltzmann transport (6 atoms, 8 bands, 4,332 irreducible k-points): 2.0 min on 32 vCPUs (AMD EPYC).", "Together these used 1.7 vCPU-hours."]}}